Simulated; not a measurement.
{"series": "Ions by the loss of NEt2 from AlClₙ(NEt2), in the gas", "what_changes": "the number of Cl ligands, n", "about": "These values are gathered from the members' own records, and the series may have further members that aren't given here. A pair of members is compared in the methods that have both. The methods disagree on it if two put it in opposite orders, each by more than any stated margin, and it's otherwise too close to tell if one is within that margin. Signs are counted likewise. A percentage is null where the mean size is within the margin. Agreement between methods doesn't show that they're right.", "quantities": [{"quantity": "the threshold at 0 K of dissociative attachment, with the electron on what is lost, in eV", "methods_and_checks": ["A threshold is the least energy that an electron has to bring for the parts at rest, with no barrier or resonance calculated, and a negative one means that the step gives out energy. Single points in PySCF, in a triple-zeta basis with diffuse functions (quadruple zeta for CCSD(T)), on ωB97X-D3(BJ) structures, with a shared spin–orbit shift and, unless the value is vertical, zero-point energy. A member may never have been made. Each ion has the lowest form that any start reached. Other isomers weren't searched for, and may lie lower. Thresholds of attachment aren't checked against measurements."], "members": [{"member": "e⁻ + Al(NEt2) → Al + NEt2⁻", "ωB97M-V": 3.08, "PBE0-D3(BJ)": 2.97, "r²SCAN-D4": 2.88, "B2GP-PLYP-D3(BJ)": 3.04, "CCSD(T)": 3.0}, {"member": "e⁻ + AlCl(NEt2) → AlCl + NEt2⁻", "ωB97M-V": 0.98, "PBE0-D3(BJ)": 1.3, "r²SCAN-D4": 1.38, "B2GP-PLYP-D3(BJ)": 1.25, "CCSD(T)": 1.15}, {"member": "e⁻ + AlCl2(NEt2) → AlCl2 + NEt2⁻", "ωB97M-V": 3.35, "PBE0-D3(BJ)": 3.16, "r²SCAN-D4": 3.04, "B2GP-PLYP-D3(BJ)": 3.32, "CCSD(T)": 3.32}], "agreement": {"margin": 0.05, "all methods": {"on_each_member's_sign": {"agree": 3, "disagree": 0}, "on_each_pair's_order": {"agree": 3, "disagree": 0}}, "PBE0-D3(BJ) against ωB97M-V": {"on_each_member's_sign": {"agree": 3, "disagree": 0}, "on_each_pair's_order": {"agree": 3, "disagree": 0}, "mean_difference": 0.00667, "mean_absolute_difference_as_percent_of_the_mean_size": 8.4, "mean_absolute_difference_in_changes_between_members_as_percent_of_their_mean_size": 21.5}, "r²SCAN-D4 against ωB97M-V": {"on_each_member's_sign": {"agree": 3, "disagree": 0}, "on_each_pair's_order": {"agree": 3, "disagree": 0}, "mean_difference": -0.0367, "mean_absolute_difference_as_percent_of_the_mean_size": 12.3, "mean_absolute_difference_in_changes_between_members_as_percent_of_their_mean_size": 30.0}, "B2GP-PLYP-D3(BJ) against ωB97M-V": {"on_each_member's_sign": {"agree": 3, "disagree": 0}, "on_each_pair's_order": {"agree": 3, "disagree": 0}, "mean_difference": 0.0667, "mean_absolute_difference_as_percent_of_the_mean_size": 4.6, "mean_absolute_difference_in_changes_between_members_as_percent_of_their_mean_size": 13.1}, "CCSD(T) against ωB97M-V": {"on_each_member's_sign": {"agree": 3, "disagree": 0}, "on_each_pair's_order": {"agree": 3, "disagree": 0}, "mean_difference": 0.02, "mean_absolute_difference_as_percent_of_the_mean_size": 3.8, "mean_absolute_difference_in_changes_between_members_as_percent_of_their_mean_size": 10.5}}}, {"quantity": "the threshold at 0 K of dissociative ionisation, in eV", "methods_and_checks": ["A threshold is the least energy that an electron has to bring for the parts at rest, with no barrier or resonance calculated, and a negative one means that the step gives out energy. Single points in PySCF, in a triple-zeta basis with diffuse functions (quadruple zeta for CCSD(T)), on ωB97X-D3(BJ) structures, with a shared spin–orbit shift and, unless the value is vertical, zero-point energy. A member may never have been made. Each ion has the lowest form that any start reached. Other isomers weren't searched for, and may lie lower. The check that follows covers only the members that are marked as within it. On 16 measured thresholds of dissociative ionisation (of halomethanes, three hydrides and three carbonyls), ωB97M-V is off by a mean of 0.25 eV (2.1%), which passes the limit of 3% that was set beforehand, as do its trends."], "members": [{"member": "e⁻ + Al(NEt2) → Al⁺ + NEt2 + 2 e⁻", "ωB97M-V": 9.39, "PBE0-D3(BJ)": 9.64, "r²SCAN-D4": 9.64, "B2GP-PLYP-D3(BJ)": 9.59, "CCSD(T)": 9.7}, {"member": "e⁻ + AlCl(NEt2) → AlCl⁺ + NEt2 + 2 e⁻", "ωB97M-V": 10.93, "PBE0-D3(BJ)": 11.02, "r²SCAN-D4": 10.95, "B2GP-PLYP-D3(BJ)": 11.05, "CCSD(T)": 11.13}, {"member": "e⁻ + AlCl2(NEt2) → AlCl2⁺ + NEt2 + 2 e⁻", "ωB97M-V": 11.74, "PBE0-D3(BJ)": 11.67, "r²SCAN-D4": 11.6, "B2GP-PLYP-D3(BJ)": 11.8, "CCSD(T)": 11.87}], "agreement": {"margin": 0.05, "all methods": {"on_each_member's_sign": {"agree": 3, "disagree": 0}, "on_each_pair's_order": {"agree": 3, "disagree": 0}}, "PBE0-D3(BJ) against ωB97M-V": {"on_each_member's_sign": {"agree": 3, "disagree": 0}, "on_each_pair's_order": {"agree": 3, "disagree": 0}, "mean_difference": 0.09, "mean_absolute_difference_as_percent_of_the_mean_size": 1.3, "mean_absolute_difference_in_changes_between_members_as_percent_of_their_mean_size": 13.6}, "r²SCAN-D4 against ωB97M-V": {"on_each_member's_sign": {"agree": 3, "disagree": 0}, "on_each_pair's_order": {"agree": 3, "disagree": 0}, "mean_difference": 0.0433, "mean_absolute_difference_as_percent_of_the_mean_size": 1.3, "mean_absolute_difference_in_changes_between_members_as_percent_of_their_mean_size": 16.6}, "B2GP-PLYP-D3(BJ) against ωB97M-V": {"on_each_member's_sign": {"agree": 3, "disagree": 0}, "on_each_pair's_order": {"agree": 3, "disagree": 0}, "mean_difference": 0.127, "mean_absolute_difference_as_percent_of_the_mean_size": 1.2, "mean_absolute_difference_in_changes_between_members_as_percent_of_their_mean_size": 6.0}, "CCSD(T) against ωB97M-V": {"on_each_member's_sign": {"agree": 3, "disagree": 0}, "on_each_pair's_order": {"agree": 3, "disagree": 0}, "mean_difference": 0.213, "mean_absolute_difference_as_percent_of_the_mean_size": 2.0, "mean_absolute_difference_in_changes_between_members_as_percent_of_their_mean_size": 7.7}}}, {"quantity": "the threshold at 0 K of dissociative attachment, with the electron on what remains, in eV", "methods_and_checks": ["A threshold is the least energy that an electron has to bring for the parts at rest, with no barrier or resonance calculated, and a negative one means that the step gives out energy. Single points in PySCF, in a triple-zeta basis with diffuse functions (quadruple zeta for CCSD(T)), on ωB97X-D3(BJ) structures, with a shared spin–orbit shift and, unless the value is vertical, zero-point energy. A member may never have been made. Each ion has the lowest form that any start reached. Other isomers weren't searched for, and may lie lower. Thresholds of attachment aren't checked against measurements."], "members": [{"member": "e⁻ + Al(NEt2) → Al⁻ + NEt2", "ωB97M-V": 3.42, "PBE0-D3(BJ)": 3.05, "r²SCAN-D4": 2.89, "B2GP-PLYP-D3(BJ)": 3.41, "CCSD(T)": 3.3}, {"member": "e⁻ + AlCl(NEt2) → AlCl⁻ + NEt2", "ωB97M-V": 1.63, "PBE0-D3(BJ)": 1.61, "r²SCAN-D4": 1.66, "B2GP-PLYP-D3(BJ)": 1.82, "CCSD(T)": 1.74}, {"member": "e⁻ + AlCl2(NEt2) → AlCl2⁻ + NEt2", "ωB97M-V": 1.58, "PBE0-D3(BJ)": 1.51, "r²SCAN-D4": 1.55, "B2GP-PLYP-D3(BJ)": 1.74, "CCSD(T)": 1.7}], "agreement": {"margin": 0.05, "all methods": {"on_each_member's_sign": {"agree": 3, "disagree": 0}, "on_each_pair's_order": {"agree": 2, "disagree": 0, "too_close_to_tell": 1}}, "PBE0-D3(BJ) against ωB97M-V": {"on_each_member's_sign": {"agree": 3, "disagree": 0}, "on_each_pair's_order": {"agree": 2, "disagree": 0, "too_close_to_tell": 1}, "mean_difference": -0.153, "mean_absolute_difference_as_percent_of_the_mean_size": 6.9, "mean_absolute_difference_in_changes_between_members_as_percent_of_their_mean_size": 19.0}, "r²SCAN-D4 against ωB97M-V": {"on_each_member's_sign": {"agree": 3, "disagree": 0}, "on_each_pair's_order": {"agree": 2, "disagree": 0, "too_close_to_tell": 1}, "mean_difference": -0.177, "mean_absolute_difference_as_percent_of_the_mean_size": 8.9, "mean_absolute_difference_in_changes_between_members_as_percent_of_their_mean_size": 30.4}, "B2GP-PLYP-D3(BJ) against ωB97M-V": {"on_each_member's_sign": {"agree": 3, "disagree": 0}, "on_each_pair's_order": {"agree": 2, "disagree": 0, "too_close_to_tell": 1}, "mean_difference": 0.113, "mean_absolute_difference_as_percent_of_the_mean_size": 5.4, "mean_absolute_difference_in_changes_between_members_as_percent_of_their_mean_size": 10.9}, "CCSD(T) against ωB97M-V": {"on_each_member's_sign": {"agree": 3, "disagree": 0}, "on_each_pair's_order": {"agree": 2, "disagree": 0, "too_close_to_tell": 1}, "mean_difference": 0.0367, "mean_absolute_difference_as_percent_of_the_mean_size": 5.3, "mean_absolute_difference_in_changes_between_members_as_percent_of_their_mean_size": 13.0}}}]}